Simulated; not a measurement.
{"formula": "CaTiSiO5", "space_group": "C2/c", "property": "infrared spectrum", "method": {"name": "r²SCAN, from the harmonic vibrations at Γ and the Born charges", "program": "dft", "known_error": "In our tests of r²SCAN on 200 measured infrared and Raman lines of 41 crystals, half of the frequencies were within 1.6% and nine in ten within 7%, soft ones worst, but no intensity was compared with a measurement."}, "notes": ["By symmetry, the optical modes are 9Ag + 12Bg, seen in Raman spectra alone; and 11Au + 13Bu, seen in infrared spectra alone.", "The lines are at their harmonic, transverse frequencies. Stability away from Γ wasn't calculated. Intensities are areas, averaged over directions and for a mole of the formula as it's written. A relative one has the largest as 100, and is null where symmetry forbids the line. Brackets give the direction of the field that is absorbed. Only the main shares of the kinetic energy are given. A line with no motion named may still stretch bonds.", "The remaining notes are on the crystal's structure and ground state.", "A measured crystal that otherwise matches it is reported with a distortion to a lower symmetry, which the calculated one lacks.", "In a wide-gap oxide of Ti, V, Nb, Ta, Mo or W, the gap in r²SCAN is typically 0 to 15% below the measured edge of absorption, by our tests."], "caution": "Some of these results are doubtful; see the notes after them.", "structure": {"cell": {"a": 6.574, "b": 8.697, "c": 7.038, "beta": 113.81}, "sites": [["Ca", "4e", 0, 0.3296, 0.25], ["Ti", "4a", 0, 0, 0], ["Si", "4e", 0, 0.681, 0.25], ["O", "4e", 0, 0.0702, 0.25], ["O", "8f", 0.1013, 0.2125, 0.6169], ["O", "8f", 0.1853, 0.4352, 0.9102]], "relaxed_in": "r²SCAN", "starting_structure": "a calculated one from the Materials Project"}, "values": {"infrared_active_lines": 24, "strongest_line_cm-1": 83, "its_intensity_km_per_mol": 2003, "total_intensity_km_per_mol": 11572, "highest_polar_longitudinal_frequency_cm-1": 1009, "lines": [{"frequency_cm-1": 81, "symmetry": "Bg", "relative_intensity": null, "raman_active": true, "kinetic_energy": "Ca 73%, O 25%"}, {"frequency_cm-1": 83, "symmetry": "Bu (⊥ b)", "relative_intensity": 100, "raman_active": false, "kinetic_energy": "Ti 54%, O 28%", "motion": "stretches Ti–O"}, {"frequency_cm-1": 94, "symmetry": "Bu (⊥ b)", "relative_intensity": 9, "raman_active": false, "kinetic_energy": "Ca 60%, Ti 38%"}, {"frequency_cm-1": 145, "symmetry": "Bg", "relative_intensity": null, "raman_active": true, "kinetic_energy": "O 63%, Ca 20%, Si 17%"}, {"frequency_cm-1": 167, "symmetry": "Au (∥ b)", "relative_intensity": 0, "raman_active": false, "kinetic_energy": "O 53%, Ti 36%"}, {"frequency_cm-1": 177, "symmetry": "Ag", "relative_intensity": null, "raman_active": true, "kinetic_energy": "O 57%, Ca 29%"}, {"frequency_cm-1": 182, "symmetry": "Bu (⊥ b)", "relative_intensity": 24, "raman_active": false, "kinetic_energy": "O 41%, Ca 31%, Ti 23%"}, {"frequency_cm-1": 199, "symmetry": "Bg", "relative_intensity": null, "raman_active": true, "kinetic_energy": "O 83%", "motion": "turns SiO₄ groups"}, {"frequency_cm-1": 221, "symmetry": "Bu (⊥ b)", "relative_intensity": 22, "raman_active": false, "kinetic_energy": "O 65%, Ca 27%"}, {"frequency_cm-1": 226, "symmetry": "Bg", "relative_intensity": null, "raman_active": true, "kinetic_energy": "Ca 84%"}, {"frequency_cm-1": 249, "symmetry": "Bu (⊥ b)", "relative_intensity": 7, "raman_active": false, "kinetic_energy": "O 66%, Ti 20%"}, {"frequency_cm-1": 263, "symmetry": "Au (∥ b)", "relative_intensity": 1, "raman_active": false, "kinetic_energy": "O 45%, Ca 30%, Ti 20%"}, {"frequency_cm-1": 291, "symmetry": "Ag", "relative_intensity": null, "raman_active": true, "kinetic_energy": "Ca 65%, O 33%"}, {"frequency_cm-1": 296, "symmetry": "Bu (⊥ b)", "relative_intensity": 17, "raman_active": false, "kinetic_energy": "O 38%, Ti 38%, Ca 22%"}, {"frequency_cm-1": 303, "symmetry": "Bg", "relative_intensity": null, "raman_active": true, "kinetic_energy": "O 83%, Si 17%", "motion": "turns SiO₄ groups"}, {"frequency_cm-1": 306, "symmetry": "Au (∥ b)", "relative_intensity": 28, "raman_active": false, "kinetic_energy": "O 46%, Ti 42%"}, {"frequency_cm-1": 306, "symmetry": "Bu (⊥ b)", "relative_intensity": 51, "raman_active": false, "kinetic_energy": "O 62%, Ti 36%", "motion": "stretches Ti–O"}, {"frequency_cm-1": 318, "symmetry": "Ag", "relative_intensity": null, "raman_active": true, "kinetic_energy": "O 84%, Si 16%"}, {"frequency_cm-1": 327, "symmetry": "Bu (⊥ b)", "relative_intensity": 4, "raman_active": false, "kinetic_energy": "O 79%, Ti 16%", "motion": "turns SiO₄ groups"}, {"frequency_cm-1": 331, "symmetry": "Au (∥ b)", "relative_intensity": 37, "raman_active": false, "kinetic_energy": "Ti 54%, O 38%"}, {"frequency_cm-1": 336, "symmetry": "Bg", "relative_intensity": null, "raman_active": true, "kinetic_energy": "O 69%, Si 24%", "motion": "shifts SiO₄ groups"}, {"frequency_cm-1": 356, "symmetry": "Bg", "relative_intensity": null, "raman_active": true, "kinetic_energy": "O 89%"}, {"frequency_cm-1": 357, "symmetry": "Au (∥ b)", "relative_intensity": 5, "raman_active": false, "kinetic_energy": "O 58%, Ca 20%, Ti 17%"}, {"frequency_cm-1": 378, "symmetry": "Ag", "relative_intensity": null, "raman_active": true, "kinetic_energy": "O 99%", "motion": "bends SiO₄ groups"}, {"frequency_cm-1": 402, "symmetry": "Au (∥ b)", "relative_intensity": 11, "raman_active": false, "kinetic_energy": "O 82%, Ti 17%", "motion": "bends SiO₄ groups"}, {"frequency_cm-1": 425, "symmetry": "Ag", "relative_intensity": null, "raman_active": true, "kinetic_energy": "O 96%"}, {"frequency_cm-1": 459, "symmetry": "Au (∥ b)", "relative_intensity": 1, "raman_active": false, "kinetic_energy": "O 89%", "motion": "bends SiO₄ groups"}, {"frequency_cm-1": 462, "symmetry": "Bu (⊥ b)", "relative_intensity": 89, "raman_active": false, "kinetic_energy": "O 84%", "motion": "stretches Ti–O"}, {"frequency_cm-1": 489, "symmetry": "Ag", "relative_intensity": null, "raman_active": true, "kinetic_energy": "O 95%"}, {"frequency_cm-1": 490, "symmetry": "Bu (⊥ b)", "relative_intensity": 0, "raman_active": false, "kinetic_energy": "O 66%, Si 26%", "motion": "bends SiO₄ groups"}, {"frequency_cm-1": 536, "symmetry": "Bg", "relative_intensity": null, "raman_active": true, "kinetic_energy": "O 82%, Si 18%", "motion": "bends SiO₄ groups"}, {"frequency_cm-1": 539, "symmetry": "Au (∥ b)", "relative_intensity": 0, "raman_active": false, "kinetic_energy": "O 63%, Si 24%", "motion": "bends SiO₄ groups"}, {"frequency_cm-1": 553, "symmetry": "Bu (⊥ b)", "relative_intensity": 4, "raman_active": false, "kinetic_energy": "O 71%, Si 21%", "motion": "bends SiO₄ groups"}, {"frequency_cm-1": 559, "symmetry": "Bg", "relative_intensity": null, "raman_active": true, "kinetic_energy": "O 73%, Si 24%", "motion": "bends SiO₄ groups"}, {"frequency_cm-1": 570, "symmetry": "Ag", "relative_intensity": null, "raman_active": true, "kinetic_energy": "O 77%, Si 22%", "motion": "bends SiO₄ groups"}, {"frequency_cm-1": 597, "symmetry": "Au (∥ b)", "relative_intensity": 7, "raman_active": false, "kinetic_energy": "Ti 66%, O 33%", "motion": "stretches Ti–O"}, {"frequency_cm-1": 758, "symmetry": "Bg", "relative_intensity": null, "raman_active": true, "kinetic_energy": "O 87%", "motion": "stretches Ti–O"}, {"frequency_cm-1": 845, "symmetry": "Bu (⊥ b)", "relative_intensity": 63, "raman_active": false, "kinetic_energy": "O 57%, Si 43%", "motion": "stretches Si–O antisymmetrically"}, {"frequency_cm-1": 861, "symmetry": "Au (∥ b)", "relative_intensity": 39, "raman_active": false, "kinetic_energy": "O 72%, Si 27%", "motion": "stretches Si–O"}, {"frequency_cm-1": 865, "symmetry": "Bg", "relative_intensity": null, "raman_active": true, "kinetic_energy": "O 60%, Si 40%", "motion": "stretches Si–O antisymmetrically"}, {"frequency_cm-1": 878, "symmetry": "Ag", "relative_intensity": null, "raman_active": true, "kinetic_energy": "O 74%, Si 26%", "motion": "stretches Si–O"}, {"frequency_cm-1": 882, "symmetry": "Bu (⊥ b)", "relative_intensity": 37, "raman_active": false, "kinetic_energy": "O 61%, Si 38%", "motion": "stretches Si–O antisymmetrically"}, {"frequency_cm-1": 896, "symmetry": "Au (∥ b)", "relative_intensity": 23, "raman_active": false, "kinetic_energy": "O 80%, Si 19%", "motion": "stretches Si–O"}, {"frequency_cm-1": 916, "symmetry": "Ag", "relative_intensity": null, "raman_active": true, "kinetic_energy": "O 85%", "motion": "stretches Si–O"}, {"frequency_cm-1": 989, "symmetry": "Bg", "relative_intensity": null, "raman_active": true, "kinetic_energy": "O 71%, Si 28%", "motion": "stretches Si–O antisymmetrically"}]}, "ground_state": {"method": "r²SCAN", "program": "dft", "energy_above_hull_meV_per_atom": 0, "magnetic_order": "none"}, "notes_on_the_results": {"notes": ["The second strongest line, at 462 cm⁻¹, is 89% as strong as the strongest, so a small error could make them change places.", "The Born charges, as means over directions and each element's atoms, are 2.46 for Ca, 6.09 for Ti, 3.66 for Si and −2.44 for O."]}, "run_times": {"this_property": ["r²SCAN DFPT Γ-point phonons, permittivity and Born charges with their ground state (16 atoms, 48 k-points, 48-point k-mesh for the density and further k-points of its own for the field's response): 27 s on 16 vCPUs (AMD EPYC).", "r²SCAN DFPT Γ-point phonons with their ground state (16 atoms, 245 k-points): 56 s on 16 vCPUs (AMD EPYC).", "Together these used 22 vCPU-minutes."]}}